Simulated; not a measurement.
{"material": "6 layers of WS₂, stacked as AbA BcB AbA CaC AbA BcB", "series": ["6 layers of WS₂: the stacking changes"], "method": "Plane-wave PAW DFT in VASP, with static nuclei and a dipole correction, for a free-standing stack. It's relaxed in r²SCAN+rVV10 at 380 eV and 12×12 k-points, and again in each of rev-vdW-DF2, optB86b-vdW and LDA, on that method's own lattice. The lattice is the lone layer's. HSE06-D3(BJ) gives single points on the r²SCAN+rVV10 structures, at 350 eV and 6×6 k-points. Levels are generalised Kohn–Sham ones, on the mesh and the lines of symmetry, or for HSE06 on its mesh and at the main method's edges and valleys. Spin–orbit coupling is left out unless it's named, and starts with spin were tried in r²SCAN+rVV10. Each layer's type of structure is assumed, and it may never have been made in that form. The stacking is chosen, and keeps its threefold symmetry. It needn't be the lowest. The FFT grids are set by hand, so that compared runs share them, and VASP warns wherever one is under its accurate size.", "definitions": "A stacking's letters are its planes' sites from the bottom, with capitals for the anions and a space between layers. Two layers are parallel if the sites run the same way from the first plane of each to its second. The binding energy is against the layers alone on the same lattice, per area of one interface, and a spacing is between the facing planes of atoms. The potential's step is the electrostatic potential in the vacuum above less that below, and so is positive where the dipole points up. An electron's vacuum level is that much higher below than above. The polarisation is the dipole per area, which is ε₀ times the step. The moved electrons are those that cross the middle of a gap as the layers are put together.", "known_errors": ["Against measurements, r²SCAN+rVV10's mean absolute error, as a share of their mean, is 16% for the steps of BN's and four dichalcogenides' parallel stacks of 2 to 6 layers (chiefly Wang et al., arXiv:2108.07659, and Cao et al., arXiv:2407.20303; 14 values, mostly too low; 18% in changes between like cases, with 13 of 16 the right way; mark met); 0.3% for hexagonal layers' lattice constants, against their bulk crystals' (11 values, mostly too high; 2.2% in changes between like cases, with 53 of 53 the right way; mark met); 1.6% for the distances between layers' middles, against their bulk crystals' (13 values, mostly too high; 3.4% in changes between like cases, with 67 of 67 the right way; mark met). The marks are our own, and were set beforehand.", "r²SCAN+rVV10's steps are 10% off measured ones in bilayers and 20% in thicker stacks, for BN and dichalcogenides. It puts MoS₂'s above those of WS₂, MoSe₂ and WSe₂, where the one study of all four puts it lowest.", "The LDA has no long-range dispersion. Its binding energies in an early sample of bilayers differ from r²SCAN+rVV10's by 34% (144 cases, mostly below, and 50% at worst).", "Band edges and gaps weren't checked against measurements. These methods' gaps, HSE06's included, are usually under a free layer's quasiparticle gap."], "layers": [{"layer": "WS₂", "structure": "trigonal prismatic (H)", "r²SCAN+rVV10": {"own_lattice_constant_A": 3.173, "strain_percent": 0.0, "size_of_its_own_step_V": 0.0}}], "each_layer_against_the_one_below": ["parallel", "parallel", "parallel", "parallel", "parallel"], "lattice_constant_A": {"r²SCAN+rVV10": 3.173, "rev-vdW-DF2": 3.17, "optB86b-vdW": 3.168, "LDA": 3.131}, "binding_energy_meV_per_A2": {"r²SCAN+rVV10": 22.39, "LDA": 12.09}, "spacings_from_the_bottom_A": {"r²SCAN+rVV10": [3.133, 3.121, 3.12, 3.12, 3.131], "rev-vdW-DF2": [3.051, 3.051, 3.051, 3.051, 3.052], "optB86b-vdW": [3.067, 3.065, 3.065, 3.066, 3.067], "LDA": [2.934, 2.94, 2.944, 2.942, 2.934]}, "potential's_step_mV": {"r²SCAN+rVV10": -52.4, "rev-vdW-DF2": -61.0, "optB86b-vdW": -57.3, "LDA": -81.6, "HSE06-D3(BJ)": -46.8}, "methods_agree_on_its_sign": "yes", "polarisation_pC_per_m": {"r²SCAN+rVV10": -0.464, "rev-vdW-DF2": -0.54, "optB86b-vdW": -0.507, "LDA": -0.723, "HSE06-D3(BJ)": -0.414}, "rise_of_the_mean_potential_at_the_atoms_from_each_layer_to_the_next_mV": {"r²SCAN+rVV10": [-45.6, 54.7, 54.9, -55.1, -60.6], "rev-vdW-DF2": [-51.4, 60.3, 60.7, -60.8, -68.8], "rev-vdW-DF2 with spin–orbit coupling": [-50.6, 59.7, 60.2, -60.3, -68.4], "optB86b-vdW": [-48.8, 56.9, 57.3, -57.4, -64.4], "LDA": [-65.9, 77.4, 78.0, -78.1, -91.3], "HSE06": [-40.9, 49.1, 49.2, -49.3, -54.3]}, "electrons_moved_up_across_each_gap_1e12_per_cm2": {"r²SCAN+rVV10": [1.65, -1.71, -1.72, 1.72, 1.7]}, "gap_eV": {"r²SCAN+rVV10": 1.222, "rev-vdW-DF2": 1.046, "rev-vdW-DF2 with spin–orbit coupling": 0.917, "optB86b-vdW": 1.077, "LDA": 0.915, "HSE06": 1.653}, "valence_and_conduction_edges_against_the_vacuum_above_eV": {"r²SCAN+rVV10": [-5.357, -4.135], "rev-vdW-DF2": [-5.401, -4.354], "rev-vdW-DF2 with spin–orbit coupling": [-5.395, -4.478], "optB86b-vdW": [-5.366, -4.29], "LDA": [-5.332, -4.418], "HSE06": [-5.553, -3.899]}, "their_places": {"r²SCAN+rVV10": ["Γ, with 7%, 29%, 32%, 19%, 11% and 3% on the layers from the bottom", "0.53 of the way from Γ to K, with 3%, 9%, 24%, 40%, 20% and 5% on the layers from the bottom"], "rev-vdW-DF2 with spin–orbit coupling": ["Γ, with 8%, 33%, 31%, 17%, 9% and 2% on the layers from the bottom", "0.53 of the way from Γ to K, with 3%, 8%, 23%, 42%, 20% and 5% on the layers from the bottom"], "HSE06": ["Γ, with 6%, 27%, 31%, 21%, 12% and 3% on the layers from the bottom", "K, with 0%, 0%, 0%, 100%, 0% and 0% on the layers from the bottom"]}, "r²SCAN+rVV10_structure": {"cell_A": [[2.7482, -1.5867, 0.0], [2.7482, 1.5867, 0.0], [0.0, 0.0, 49.0]], "fractional_positions": {"S": "0.0000 0.0000 0.1490; 0.0000 0.0000 0.2128; 0.3333 0.3333 0.2768; 0.3333 0.3333 0.3406; 0.0000 0.0000 0.4043; 0.0000 0.0000 0.4682; 0.6667 0.6667 0.5318; 0.6667 0.6667 0.5957; 0.0000 0.0000 0.6594; 0.0000 0.0000 0.7233; 0.3333 0.3333 0.7872; 0.3333 0.3333 0.8510", "W": "0.3333 0.3333 0.1809; 0.6667 0.6667 0.3087; 0.3333 0.3333 0.4362; 0.0000 0.0000 0.5638; 0.3333 0.3333 0.6913; 0.6667 0.6667 0.8191"}}, "run_times": ["r²SCAN+rVV10 relaxation in VASP, 3 runs (3 atoms): 62 to 104 s each on 8 vCPUs (AMD EPYC).", "r²SCAN+rVV10 relaxation in VASP (18 atoms): 1,359 s on 16 vCPUs (AMD EPYC).", "r²SCAN+rVV10 single point and bands in VASP (18 atoms): 494 s on 32 vCPUs (Intel Xeon).", "rev-vdW-DF2 relaxation in VASP, 2 runs (3 atoms): 58 to 80 s each on 8 vCPUs (AMD EPYC).", "rev-vdW-DF2 relaxation in VASP (18 atoms): 201 s on 16 vCPUs (Intel Xeon).", "rev-vdW-DF2 single point and bands in VASP (18 atoms): 218 s on 32 vCPUs (AMD EPYC).", "rev-vdW-DF2 single point and bands with spin–orbit coupling in VASP (18 atoms): 1,642 s on 32 vCPUs (AMD EPYC).", "optB86b-vdW relaxation in VASP, 2 runs (3 atoms): 81 to 82 s each on 8 vCPUs (AMD EPYC).", "optB86b-vdW relaxation in VASP (18 atoms): 330 s on 16 vCPUs (AMD EPYC).", "optB86b-vdW single point and bands in VASP (18 atoms): 281 s on 32 vCPUs (Intel Xeon).", "LDA relaxation in VASP, 2 runs (3 atoms): 35 to 49 s each on 8 vCPUs (AMD EPYC).", "LDA relaxation in VASP (18 atoms): 613 s on 16 vCPUs (AMD EPYC).", "LDA single point and bands in VASP (18 atoms): 244 s on 32 vCPUs (AMD EPYC).", "r²SCAN+rVV10 single points with spin in VASP (18 atoms): 2,299 s on 16 vCPUs (AMD EPYC).", "r²SCAN+rVV10 single points of the layers, together and alone, in VASP (18 atoms): 1,069 s on 16 vCPUs (AMD EPYC).", "HSE06-D3(BJ) single point in VASP (18 atoms): 2,450 s on 32 vCPUs (AMD EPYC)."]}